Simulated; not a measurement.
{"formula": "Rb3VS3", "space_group": "P2_1/c", "property": "magnetic ground state among collinear orders", "method": {"name": "r²SCAN+rVV10", "program": "dft", "known_error": "On insulators without a U in our tests, it told rightly whether a magnet has a net moment or is an antiferromagnet in 124 of 135, missed measured ordered moments by 0.4 μB on average, and gave an order to 9 of 22 that really have none. Its competing phases and elements may have used any of our builds. Put on one zero, their energies agreed within 0.13 meV per atom in nine of ten, but about one magnetic run in fifty ended in another state."}, "notes": ["The moments are spins alone, and a site's is that within a sphere whose radius is about 0.4 of its atom's shortest bond.", "Without a U, the gap in r²SCAN+rVV10 of a compound with moments on an open d shell can be several times too narrow."], "caution": "Some of these results are doubtful; see the notes after them.", "structure": {"cell": {"a": 7.908, "b": 12.934, "c": 10.309, "beta": 126.89}, "sites": [["Rb", "4e", 0.1032, 0.1398, 0.4847], ["Rb", "4e", 0.1372, 0.0757, 0.8842], ["Rb", "4e", 0.3734, 0.6853, 0.5728], ["V", "4e", 0.4392, 0.0545, 0.3495], ["S", "4e", 0.1483, 0.1578, 0.1946], ["S", "4e", 0.3644, 0.6124, 0.883], ["S", "4e", 0.3815, 0.5499, 0.2582]], "relaxed_in": "r²SCAN+rVV10", "starting_structure": "a calculated one from the Alexandria database"}, "values": {"magnetic_order": "antiferromagnetic", "kind_of_order_is_decided_in_this_method": true, "net_moment_μB_per_formula_unit": 0.0, "site_moments_μB": {"V": [1.45, -1.45]}, "list_of_orders": [{"order": "the ground state's order (spins opposed in all of the V–V pairs at 2.99 Å, all at 6.49 Å and none at 7.02 Å)", "energy_meV_per_magnetic_atom": -142}, {"order": "spins opposed in all of the V–V pairs at 2.99 Å, all at 6.49 Å and all at 7.02 Å", "energy_meV_per_magnetic_atom": -142}, {"order": "spins opposed in all of the V–V pairs at 2.99 Å, all at 6.49 Å and half at 7.02 Å", "energy_meV_per_magnetic_atom": -142}, {"order": "spins opposed in all of the V–V pairs at 2.99 Å, none at 6.49 Å and none at 7.02 Å", "energy_meV_per_magnetic_atom": -142}, {"order": "parallel spins", "energy_meV_per_magnetic_atom": 0}]}, "ground_state": {"method": "r²SCAN+rVV10", "program": "dft", "energy_above_hull_meV_per_atom": 0}, "notes_on_the_results": {"notes": ["By their coarse meshes of k-points, the list's energies can be several meV off.", "Spins are opposed in all of the V–V pairs at 2.99 Å. The spins form alternating (101) layers, 2.0 Å apart.", "This is the lowest state found from 21 collinear starts. The list's distances and energies, per V, are from rougher runs with fewer k-points, on one structure close to the final one. With the two compared states relaxed and with the full k-points, this state lies 85 meV per V below parallel spins. The list leaves out further states, from +0.2 up."]}}